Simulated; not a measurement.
{"formula": "Pd5SnSe", "space_group": "P4/mmm", "property": "band gap", "method": {"name": "HSE06, without phonons or spin–orbit coupling", "program": "dft", "known_error": "In our tests HSE06 closed several narrow gaps, of up to 0.3 eV, and an optical one of 0.75 eV. A zero can also be false where the real crystal has a lower symmetry."}, "notes": ["The calculation keeps the crystal's symmetry, so it could miss a gap that needs orbitals or charges to order, or atoms to pair."], "structure": {"cell": {"a": 4.091, "c": 6.983}, "sites": [["Pd", "1a", 0, 0, 0], ["Pd", "4i", 0, 0.5, 0.275], ["Sn", "1c", 0.5, 0.5, 0], ["Se", "1b", 0, 0, 0.5]], "relaxed_in": "r²SCAN", "starting_structure": "a calculated one from the Alexandria database"}, "values": {"band_gap_eV": 0.0, "band_gap_with_spin_orbit_eV": null}, "ground_state": {"method": "r²SCAN", "program": "dft", "energy_above_hull_meV_per_atom": 43, "band_gap_eV": 0.0, "band_gap_with_spin_orbit_eV": 0.0, "magnetic_order": "none"}, "notes_on_the_results": {"notes": ["HSE06 with spin–orbit coupling wasn't run, since so plain a metal would have no gap with it either."]}, "run_times": {"this_property": ["HSE06 single point with band energies (7 atoms, 128 k-points, bands at 6 k-points): 16 s on 16 vCPUs (AMD EPYC).", "HSE06 single point (7 atoms, 128 k-points): 12 s on 16 vCPUs (AMD EPYC).", "Together these used 7.5 vCPU-minutes."]}}